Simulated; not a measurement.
{"formula": "Rb2AuGaH6", "space_group": "Cm", "property": "electric field gradients and quadrupole couplings", "method": {"name": "r²SCAN", "program": "dft", "known_error": "These runs use's own PAW data, which differ from the ground state's."}, "notes": ["The gradients are for atoms at rest. Vzz is the tensor's principal value of largest size. A coupling is the size of eQVzz/h, for the isotope's tabulated quadrupole moment Q (Stone, IAEA, INDC(NDS)-0833, 2021). A site's number counts its element's sites in the structure's order.", "Spin–orbit coupling is left out, which can move the gradients at and beside Au. In our tests it moved some heavy elements' by next to nothing, and Bi's in Bi₂Se₃ by over half.", "Our tests had no ²H.", "The remaining notes are on the crystal's structure and ground state.", "The gap in r²SCAN is typically 20 to 30% too narrow, by our tests.", "With spin–orbit coupling a gap in r²SCAN is usually too narrow, so it needn't be nearer the real one than the gap without."], "structure": {"cell": {"a": 8.514, "b": 8.515, "c": 6.152, "beta": 125.43}, "sites": [["Rb", "4b", 0, 0.2457, 0], ["Au", "2a", 0.0841, 0, 0.586], ["Ga", "2a", 0.5141, 0, 0.513], ["H", "2a", 0.2198, 0, 0.9133], ["H", "2a", 0.6495, 0, 0.4127], ["H", "2a", 0.6517, 0, 0.8313], ["H", "2a", 0.9466, 0, 0.2598], ["H", "4b", 0.3898, 0.1555, 0.4186]], "relaxed_in": "r²SCAN", "starting_structure": "a calculated one from the Alexandria database"}, "values": {"sites": {"Rb": {"Vzz_1e21_V_per_m2": 2.45, "asymmetry": 0.66, "isotope": "87Rb", "quadrupole_coupling_size_MHz": 7.9, "highest_NQR_line_MHz": 4.22}, "Au": {"Vzz_1e21_V_per_m2": -101, "asymmetry": 0.02, "Vzz_axis": "towards a neighbouring H", "isotope": "197Au", "quadrupole_coupling_size_MHz": 1332, "highest_NQR_line_MHz": 666}, "Ga": {"Vzz_1e21_V_per_m2": -1.39, "asymmetry": 0.69, "isotope": "69Ga", "quadrupole_coupling_size_MHz": 5.73, "highest_NQR_line_MHz": 3.08}, "H1": {"Vzz_1e21_V_per_m2": 1.12, "asymmetry": 0.0, "isotope": "2H", "quadrupole_coupling_size_MHz": 0.078, "highest_NQR_line_MHz": 0.058}, "H2": {"Vzz_1e21_V_per_m2": 0.91, "asymmetry": 0.02, "isotope": "2H", "quadrupole_coupling_size_MHz": 0.063, "highest_NQR_line_MHz": 0.048}, "H3": {"Vzz_1e21_V_per_m2": 0.89, "asymmetry": 0.02, "isotope": "2H", "quadrupole_coupling_size_MHz": 0.061, "highest_NQR_line_MHz": 0.046}, "H4": {"Vzz_1e21_V_per_m2": 1.2, "asymmetry": 0.05, "isotope": "2H", "quadrupole_coupling_size_MHz": 0.083, "highest_NQR_line_MHz": 0.063}, "H5": {"Vzz_1e21_V_per_m2": 1.02, "asymmetry": 0.05, "isotope": "2H", "quadrupole_coupling_size_MHz": 0.07, "highest_NQR_line_MHz": 0.054}}}, "ground_state": {"method": "r²SCAN", "program": "dft", "energy_above_hull_meV_per_atom": 32, "magnetic_order": "none"}, "notes_on_the_results": {"notes": ["By Löwdin's projections in the DFT code, Au's d orbitals hold 9.74 electrons, and dxy + dx²−y² − (dxz + dyz)/2 − dz² is +0.24, with z along the axis of Vzz. These counts move charge from anions to cations, so they compare only between sites with like neighbours, and to about 0.03 electron. A positive imbalance makes Vzz more positive, but uneven p orbitals, which aren't counted, often outweigh it.", "The gradient at Au is less sure than the known error says. Those of linear gold(I) were 11 to 38% too small, and those of square-planar gold(III) up to 1.9 mm/s off, most of all where the measured one is near zero."]}, "run_times": {"this_property": ["r²SCAN single point with electric field gradients (10 atoms, 6×6×6 k-mesh): 82 s on 4 vCPUs (Intel Xeon).", "r²SCAN single point (10 atoms, 6×6×6 k-mesh): 23 s on 4 vCPUs (Intel Xeon).", "Together these used 7.0 vCPU-minutes."]}}